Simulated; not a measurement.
{"fragment": "CH3C(CH2)NCHC", "formula": "C5H6N", "face": "NiSi₂(111)", "about": "Part of a network of reactions for the thermal atomic layer deposition of NiSi2 on itself. The slab was cut from the crystal at rev-vdW-DF2's lattice (a = 5.437 Å), and is 10.9 Å thick, with its lowest 50% of atoms held and Si outermost. In rev-vdW-DF2 it had the lowest surface energy of 18 endings of 9 low-index faces that aren't polar, each in its smallest cell, at chemical potentials midway between those of the film's equilibria with its two neighbouring solids. In rev-vdW-DF2's tests of this slab with Cl, CO and an adatom, a finer k-mesh than the energies' moved an energy of adsorption by up to 0.02 eV (2.5%), a wider cell (where the site was the same) by 0.009 eV (1.1%), and more held layers by 0.01 eV (1.2%), where the percentages are of those energies' mean size.", "method": "Plane-wave PAW DFT. rev-vdW-DF2 made the structures and vibrations, from starts that learned potentials proposed, and r²SCAN+rVV10, optB88-vdW and RPBE are single points on those structures. optB88-vdW is close kin to rev-vdW-DF2, so their agreement shows little, and RPBE has no dispersion, so it binds large fragments too weakly. A star marks what is adsorbed. Each fragment is alone in its cell on a clean face, where a film that grows is crowded and rough. Energies are electronic, with no zero-point energy unless they say so. The slab is Ni36Si72, with its lowest 54 atoms held, in a cell of 1.15 nm² by 27.5 Å, with a dipole correction. Its k-mesh is 2×2 shifted for structures and 3×3 shifted for energies, which are extrapolated from a Gaussian smearing of 0.2 eV. Each energy had a search for lower electronic states. rev-vdW-DF2's also tested for a magnet, and the other methods have spin only where it found one. Free molecules and solids were relaxed in rev-vdW-DF2 too, in cells and meshes of their own, and each method has one cutoff for them and the slab. Atoms count as bonded within 1.22 times the sum of their covalent radii plus 0.1 Å, and hollows of different stacking aren't told apart. Wavenumbers are with the slab held still, so by the reduced mass the stretch of a bond to one of its atoms is too low, by up to about half where that atom is much the lighter.", "search": "The learned potential PET-MAD relaxed 112 starts, which were made by docking it at random sites. It then tried 96 changes to the lowest. Another learned potential relaxed 144 more starts. DFT relaxed 5 of the proposed structures.", "known_errors": ["Against 9 binding energies of H, O and small molecules on Ru, Rh and Ir, derived from measurements, the mean absolute error was 0.33 eV (29% of the mean size) in rev-vdW-DF2, 0.49 (43%) in r²SCAN+rVV10, 0.33 (29%) in optB88-vdW and 0.29 (25%) in RPBE. In rev-vdW-DF2, all of them were too strong. RPBE's error is mostly that of NH₃ and two alkanes, which it binds too weakly or not at all. In rev-vdW-DF2, 7 differences between them of over 0.2 eV (0.61 on average) were 25% off, and 100% had the right sign. So rev-vdW-DF2 missed our pass mark (0.2 eV and 25%, with differences under 50% off and 85% right in sign). Trends between faces are barely tested. No measured case had a halogen, a precursor or a large ligand, or was on Mo or a compound.", "A random 75 early fragments were searched again, about three times as hard and from another seed. In rev-vdW-DF2 that found a state over 0.1 eV lower (3% of a mean formation energy) in 6 of them, by at most 0.8 eV. The larger ones among them had had about 50 to 65 starts on PET-MAD, where later ones have 112."], "first_starts_that_became_something_else_on_PET-MAD": {"cyclo[C(CH3)CH2CCHN]*": 5, "CH3C(CH2)NCCH*": 2, "CH3C(CH3)NCC*": 1, "cyclo[C(CH2)(CH3)CCHN]*": 1, "others": 1}, "formation_energy_eV": {"reaction": "5 CH4(g) + NH3(g) → CH3C(CH2)NCHC* + 8.5 H2(g)", "rev-vdW-DF2": 6.06, "r²SCAN+rVV10": 6.79, "optB88-vdW": 5.93, "RPBE": 7.88, "range": "1.95 eV, 29% of their mean size (0.86 eV without RPBE)", "signs": "agree"}, "in_rev-vdW-DF2": {"bonded": "C to 1 Ni and 1 Si; N to 1 Si; C to 1 Si", "bonds_to_the_slab_Å": {"C1–Si(s)": [1.82], "C1–Ni(s)": [1.99], "N4–Si(s)": [1.94], "C6–Si(s)": [2.0]}, "own_bonds_Å": {"C1–C2": 1.34, "C2–N4": 1.45, "N4–C5": 1.32, "C5–C6": 1.48, "C5–C9": 1.5}, "bader_charge_e": -1.77, "bader_charges_e": {"C1": -0.95, "C2": 0.26, "N4": -1.36, "C5": 0.56, "C6": -0.52, "C9": 0.01}, "work_function_eV": {"clean": 4.74, "with_it": 3.8}, "d_band_centre_of_the_bonded_atoms_when_clean_eV": -2.67, "largest_move_of_a_slab_atom_Å": 0.19, "poses_and_their_eV_above_it_on_the_structures_mesh": [["C to 1 Ni and 1 Si; N to 1 Si; C to 1 Si", 0.0], ["C to 1 Ni and 1 Si; N to 1 Si", 0.04], ["C to 1 Ni and 2 Si; N to 1 Si", 0.05], ["C to 1 Ni and 1 Si; C to 1 Si", 0.08]], "structure_Å": "C1 0.00 0.00 1.07; C2 0.39 -0.77 2.10; H3 0.53 -0.46 3.14; N4 0.73 -2.14 1.77; C5 0.08 -3.17 2.30; C6 0.35 -4.58 1.95; H7 -0.20 -5.25 2.63; H8 1.42 -4.84 1.97; C9 -1.01 -2.93 3.29; H10 -1.41 -1.91 3.25; H11 -1.83 -3.65 3.11; H12 -0.63 -3.12 4.31; Ni(s) -0.19 -0.75 -0.76; Si(s) -0.21 1.55 0.15; Si(s) 1.65 -1.97 0.07; Si(s) -0.14 -5.08 0.07"}, "run_times": ["a search for a fragment's poses with the learned potential PET-MAD (120 atoms): 1,033 s on 16 vCPUs (AMD EPYC).", "relaxations with a learned potential, and not DFT (120 atoms): 21 s on one shared H100.", "rev-vdW-DF2 relaxation of a slab, 6 runs (108 to 120 atoms): 33 to 483 s each on 16 vCPUs (AMD EPYC, Intel Xeon).", "rev-vdW-DF2 single point on a slab, with a search for lower electronic states, 4 runs (108 to 120 atoms): 26 to 381 s each on 16 vCPUs (AMD EPYC).", "r²SCAN+rVV10 single point on a slab, with a search for lower electronic states, 2 runs (108 to 120 atoms): 128 to 662 s each on 16 vCPUs (AMD EPYC, Intel Xeon).", "optB88-vdW single point on a slab, with a search for lower electronic states, 2 runs (108 to 120 atoms): 47 to 74 s each on 16 vCPUs (AMD EPYC).", "RPBE single point on a slab, with a search for lower electronic states, 2 runs (108 to 120 atoms): 45 to 168 s each on 16 vCPUs (AMD EPYC, Intel Xeon).", "rev-vdW-DF2 force constants of an adsorbate by finite differences in the DFT code, 2 runs (120 atoms): 568 to 1,994 s each on 16 vCPUs (AMD EPYC, Intel Xeon)."]}